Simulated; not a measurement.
{"material": "anatase TiO₂ with 1 B for Ti and 1 Ta for Ti in 8 formula units, in the lowest arrangement found, stress-free", "wanted": "its permittivity, soft modes and gap, as a capacitor's dielectric", "series": ["anatase TiO₂ with 1 M for Ti and 1 Ta for Ti in 8 formula units, in the lowest arrangement found, stress-free: M changes", "anatase TiO₂ with 1 B for Ti in 8 formula units, made neutral, in the lowest arrangement found, stress-free: what makes it neutral changes", "anatase TiO₂ with 1 B for Ti and 1 M for Ti in 8 formula units, in the lowest arrangement found, stress-free: M changes", "anatase TiO₂ with n times 1 B for Ti and 1 Ta for Ti, in the lowest arrangement found, stress-free: the share changes"], "method": "Plane-wave PAW DFT in VASP 6.6.1 (a patched build, r10), at 0 K and without spin, in a neutral periodic cell, Ti₆BTaO₁₆. It has a cutoff of 600 eV, mostly the GW potentials, a correction for Pulay stress, and 8 k-points, moved a quarter of a step off Γ. The learned potential PET-MAD relaxed all 3 distinct arrangements of the added and missing atoms. It then searched for distortions from 40 shaken starts, and PBEsol relaxed its lowest 3 minima and went on from the lowest. Each functional relaxed the atoms and the lattice itself, and went on downhill wherever a vibration at Γ was unstable, alone or with a strain, whose stiffness was taken from the learned potential. So only distortions with this cell's period were tried. Force constants are by central differences: along all 69 directions in PBEsol, and along the soft and polar ones (18 in r²SCAN+rVV10 and 17 in the LDA) in the others, with PBEsol's between the rest. Optical permittivities and Born charges are by perturbation theory, which VASP doesn't have for meta-GGAs. So each permittivity that is labelled r²SCAN+rVV10 has that functional's structure and forces, but PBEsol's optical part and Born charges on that structure. For fields of 1 MV/cm, the atoms are relaxed at fixed strain under the field's forces on their zero-field Born charges, with the symmetry that the field leaves. Gaps are on a finer mesh through Γ. A hybrid's is for the r²SCAN+rVV10 structure, as PBEsol's gap there plus the hybrid's change from it on a coarse mesh. The dielectric-dependent hybrid is PBE0 with its share of exact exchange set to 1 over PBEsol's mean optical permittivity there.", "definitions": "Permittivities are relative and at fixed strain, for one domain with classical ions at 0 K, and have no part from moving walls, hopping defects or carriers. a, b and c are the conventional axes of the ideal anatase structure, as this cell deforms them. Where it shears them, values along a, b and c are along the three perpendicular directions that lie nearest to them. A mean is a third of the trace. A numerical range is for every force constant being 0.1 eV/Å² stiffer or softer, and a permittivity is given as over a value where a direction that carries a dipole is too flat to resolve. The permittivity between two fields is the change in electric displacement over the change in field, each applied to the relaxed cell. An axis's soft mode is the lowest transverse vibration that gives at least a tenth of the ions' permittivity along it, or else the one that gives most. Where several give about a tenth, a slight change in the forces can change which that is. A negative frequency is an imaginary one. A polar distortion is one that allows a polarisation which the ions on their ideal sites wouldn't, and may be only a dopant's off-centring. Shifts are from the nearest ideal sites, less the anions' mean shift. Their polarisation has no part from the electrons, and includes that of the atoms that move around a dopant or vacancy, which isn't ferroelectricity. Space groups hold within 0.012 Å, and coordinations are Hoppe's effective ones. A cell's framework is the bonds of the cations on Ti's sites, up to 1.3 times each one's mean length. The cell counts as its phase while it keeps most of the ideal framework's bonds, gains few others, and keeps roughly its shape, so it may be tilted, distorted, or rebuilt around a dopant.", "known_errors": ["Against measurements, where the first method is judged by marks that were set beforehand. In these checks alone, a cell with any polar distortion counts as having a 1/ε of 0, since none of the measured crystals is ferroelectric.", "1/ε of rutile, anatase, SnO₂ and GeO₂ at room temperature, in r²SCAN+rVV10, PBEsol and the LDA: 7 values are off by a mean 27%, 31% and 21%, or with signs −23%, −31% and −19% (mark 20%). That misses.", "1/ε of rutile, titanates and BaZrO₃ under 50 K, in r²SCAN+rVV10, PBEsol and the LDA: 6 values are off by a mean 32%, 49% and 31%, or with signs −27%, −49% and −2.7% (mark 20%). That misses.", "1/ε between undoped oxides or their axes, in r²SCAN+rVV10, PBEsol and the LDA: 20 changes are off by 23%, 24% and 26% of their mean size (mark 50%); the sign is right in 20, 20 and 20 of 20 (mark 80%). That passes. Scored again afterwards, with each polar cell's own permittivity: 20 changes are off by 24%, 26% and 26% of their mean size; the sign is right in 20, 19 and 20 of 20.", "1/ε with doping or alloying, in rutile, perovskites and MgO, where Al in rutile has only a sign, in r²SCAN+rVV10, PBEsol and the LDA: 7 changes are off by 132%, 122% and 136% of their mean size (mark 50%); the sign is right in 8, 5 and 7 of 10 (mark 80%). That misses. Scored again afterwards, with each polar cell's own permittivity: 7 changes are off by 62%, 72% and 63% of their mean size; the sign is right in 8, 6 and 7 of 10.", "SrTiO₃'s permittivity between ±1 MV/cm at room temperature, from a fit that is probably extrapolated, and which of two directions in rutile a field lowers more, in r²SCAN+rVV10, PBEsol and the LDA: 1 value is off by 39%, 54% and 17%, or with signs 39%, 54% and 17% (mark 30%); the sign is right in 1, 1 and 1 of 1 (mark 100%). That misses.", "Undoped oxides' soft modes at room temperature, in r²SCAN+rVV10, PBEsol and the LDA: 11 values are off by a mean 17%, 27% and 15%, or with signs −14%, −27% and −9% (mark 15%). That misses.", "Undoped oxides' lattice constants at room temperature, in r²SCAN+rVV10, PBEsol and the LDA: 12 values are off by a mean 0.2%, 0.3% and 1.2%, or with signs −0.2%, −0.3% and −1.2% (mark 0.5%). That passes.", "Undoped oxides' optical permittivity, which for the first method is PBEsol's on its structure, in r²SCAN+rVV10, PBEsol and the LDA: 7 values are off by a mean 15%, 16% and 15%, or with signs 15%, 16% and 15% (mark 10%). That misses.", "Undoped oxides' gaps, mostly optical ones, in HSE06, the dielectric-dependent hybrid, r²SCAN+rVV10, PBEsol and the LDA: 18 values are off by a mean 8%, 6%, 29%, 42% and 40%, or with signs −2.6%, 3.0%, −29%, −42% and −40% (mark 10%); 11 changes are off by 38%, 20%, 38%, 48% and 43% of their mean size (mark 50%); the sign is right in 10, 11, 10, 9 and 10 of 11 (mark 80%). That passes.", "A ferroelectric cell's permittivity is that of one frozen domain. So a dopant or strain that makes it more polar can lower it here, and yet raise it at room temperature, by bringing the Curie point nearer. No such permittivity has a check against measurements.", "A finer k-mesh moved a soft mode's force constant by up to 0.1 eV/Å² in rutile, anatase and SrTiO₃, which is about 3% of a permittivity of 100, and 30% of one of 1,000. Equivalent axes can differ by as much. Four cases were repeated whole on finer meshes, which moved their gaps by under 1%.", "In the first 63 repeats in Quantum ESPRESSO, with other potentials, PBEsol's 1/ε differed by a median 3%. Soft crystals differed more: KTaO₃'s permittivity was about 330 here and 2,500 there, and BaO's 109 and 75.", "A doped cell is one arrangement, and not an average over them. So the arrangement, and the cell's shape, can decide the sign of a change, and of a trend with the share.", "The learned potential slightly favours polar forms. Of the first 135 cells that were searched again from another seed, two ended lower, by 1 and 4 meV per formula unit. "], "doubts": ["Some of these results are doubtful; see the notes after them."], "static_permittivity_along_a_b_c": {"r²SCAN+rVV10": [41.4, 43.4, 22.7], "PBEsol": [46.9, 48.7, 23.8], "LDA": [39.1, 40.8, 22.1]}, "mean_static_permittivity": {"r²SCAN+rVV10": 35.8, "PBEsol": 39.8, "LDA": 34.0}, "optical_permittivity_along_a_b_c": {"PBEsol on the r²SCAN+rVV10 structure": [5.82, 6.17, 5.61], "PBEsol": [5.79, 6.15, 5.59], "LDA": [5.86, 6.22, 5.64]}, "along b (the most polarisable axis in PBEsol)": {"static_permittivity's_numerical_range": {"r²SCAN+rVV10": [42.8, 44.0], "PBEsol": [47.9, 49.6], "LDA": [40.2, 41.3]}, "permittivity_between_fields_of_±1_MV_per_cm": {"r²SCAN+rVV10": 43.4, "PBEsol": 48.5, "LDA": 40.7}, "polarisation_gained_in_each_field_uC_per_cm2": {"r²SCAN+rVV10": [3.7, 3.81], "PBEsol": [4.14, 4.28], "LDA": [3.48, 3.55]}, "energy_stored_in_each_field_J_per_cm3": {"r²SCAN+rVV10": [1.84, 1.91], "PBEsol": [2.05, 2.14], "LDA": [1.72, 1.78]}}, "soft_mode_along_a_b_c_per_cm": {"r²SCAN+rVV10": [127, 261, 282], "PBEsol": [116, 147, 297], "LDA": [131, 261, 284]}, "its_share_of_the_ions'_permittivity": {"r²SCAN+rVV10": [0.14, 0.2, 0.16], "PBEsol": [0.18, 0.11, 0.13], "LDA": [0.11, 0.23, 0.11]}, "the_cell's_lowest_and_highest_optical_vibration_per_cm": {"PBEsol": [56, 1269]}, "gap_eV": {"r²SCAN+rVV10": 2.67, "PBEsol": 2.24, "LDA": 2.24, "HSE06": 3.81, "dielectric-dependent hybrid": 3.82}, "dielectric-dependent_hybrid's_share_of_exact_exchange": 0.17, "space_group": {"r²SCAN+rVV10": "P1, with a polar distortion", "PBEsol": "P1, with a polar distortion", "LDA": "P1, with a polar distortion"}, "a_b_c_A": {"r²SCAN+rVV10": [3.788, 3.797, 9.489], "PBEsol": [3.79, 3.797, 9.535], "LDA": [3.754, 3.765, 9.438]}, "angles_deg": {"r²SCAN+rVV10": [88.5, 90.0, 90.6], "PBEsol": [88.3, 90.1, 90.6], "LDA": [88.5, 90.1, 90.6]}, "volume_per_formula_unit_A3": {"r²SCAN+rVV10": 34.1, "PBEsol": 34.29, "LDA": 33.34}, "mean_polar_shift_of_Ti_along_a_b_c_A": {"r²SCAN+rVV10": [0.012, 0.027, 0.009], "PBEsol": [0.014, 0.023, 0.008], "LDA": [0.012, 0.023, 0.006]}, "polarisation_of_the_ions'_shifts_by_formal_charges_uC_per_cm2": {"r²SCAN+rVV10": 21.3, "PBEsol": 21.1, "LDA": 21.8}, "what_explains_them_in_r²SCAN+rVV10": {"by_element": {"Ti": {"mean_bond_A": 1.94, "shortest_bond_A": 1.804, "coordination": 5.7, "largest_shift_A": 0.15, "mean_PBEsol_born_charge_along_a_b_c_e": [5.85, 6.19, 5.39]}, "B": {"mean_bond_A": 1.38, "shortest_bond_A": 1.362, "coordination": 3.0, "largest_shift_A": 1.13, "mean_PBEsol_born_charge_along_a_b_c_e": [2.87, 2.19, 2.86]}, "Ta": {"mean_bond_A": 1.954, "shortest_bond_A": 1.86, "coordination": 5.6, "largest_shift_A": 0.15, "mean_PBEsol_born_charge_along_a_b_c_e": [6.69, 8.26, 6.81]}, "O": {"largest_shift_A": 0.45, "mean_PBEsol_born_charge_along_a_b_c_e": [-2.79, -2.98, -2.62]}}, "framework's_bonds": {"ideal": 48, "lost": 3, "new": 0}, "valence_edge": {"over_the_mean_potential_at_the_oxygen_cores_eV": 122.36, "elements'_shares": {"O": 0.97}}, "conduction_edge": {"over_the_mean_potential_at_the_oxygen_cores_eV": 125.03, "elements'_shares": {"Ti": 0.93}}}, "changes": {"from": "anatase TiO₂, stress-free", "1000 over the mean static permittivity": {"r²SCAN+rVV10": 6.9, "PBEsol": 5.8, "LDA": 7.0, "methods_agree_on_the_sign": "yes"}, "the permittivity between fields of ±1 MV/cm along the most polarisable axis": {"r²SCAN+rVV10": -13.9, "PBEsol": -14.1, "LDA": -12.4, "methods_agree_on_the_sign": "yes"}, "the gap, in eV": {"r²SCAN+rVV10": 0.12, "PBEsol": 0.1, "LDA": 0.13, "HSE06": 0.12, "dielectric-dependent hybrid": 0.32, "methods_agree_on_the_sign": "yes"}}, "r²SCAN+rVV10_structure": {"cell_A": [[3.767, 3.775, 0.05], [3.809, -3.817, -0.052], [0.002, -0.127, -9.488]], "fractional_positions": {"Ti": "0.0006 0.4930 0.5011; 0.2580 0.2369 0.2468; 0.0103 0.9764 0.9952; 0.2544 0.7460 0.7320; 0.7602 0.2454 0.7584; 0.4991 0.4966 0.9943", "B": "0.4713 0.1711 0.5557", "Ta": "0.7429 0.7527 0.2609", "O": "0.9945 0.4628 0.2973; 0.0097 0.4723 0.7153; 0.9745 0.9706 0.7871; 0.5172 0.0152 0.2605; 0.2382 0.2571 0.0382; 0.2754 0.2246 0.4662; 0.4500 0.0547 0.6885; 0.0207 0.9747 0.2061; 0.2525 0.7106 0.5433; 0.2718 0.7629 0.9551; 0.5162 0.5226 0.7901; 0.7129 0.2587 0.5431; 0.7738 0.7197 0.0403; 0.7724 0.7402 0.4600; 0.7370 0.2266 0.9571; 0.4864 0.5084 0.2075"}}, "notes_on_the_results": {"doubts": ["In r²SCAN+rVV10, PBEsol and the LDA the cell is polar, so its permittivity may be a frozen ferroelectric's, and far from that at room temperature."]}, "run_times": ["a search with the learned potential PET-MAD (24 atoms): 111 s on 16 vCPUs (AMD EPYC).", "PBEsol relaxation in VASP, 4 runs (24 atoms): 158 to 258 s each on 16 vCPUs (AMD EPYC, Intel Xeon).", "PBEsol forces on displaced atoms in VASP, 6 runs (24 atoms): 812 to 1,425 s each on 16 vCPUs (AMD EPYC, Intel Xeon).", "r²SCAN+rVV10 relaxation in VASP (24 atoms): 1,037 s on 16 vCPUs (Intel Xeon).", "PBEsol permittivity and Born charges by perturbation theory in VASP, 2 runs (24 atoms): 571 to 811 s each on 16 vCPUs (AMD EPYC, Intel Xeon).", "r²SCAN+rVV10 forces on displaced atoms in VASP, 6 runs (24 atoms): 432 to 1,179 s each on 16 vCPUs (AMD EPYC, Intel Xeon).", "r²SCAN+rVV10 relaxation under constant forces in VASP, 2 runs (24 atoms): 934 to 981 s each on 16 vCPUs (AMD EPYC).", "r²SCAN+rVV10 levels on a fine mesh in VASP (24 atoms): 432 s on 16 vCPUs (Intel Xeon).", "PBEsol relaxation under constant forces in VASP, 2 runs (24 atoms): 202 to 205 s each on 16 vCPUs (AMD EPYC).", "PBEsol levels on a fine mesh in VASP, 2 runs (24 atoms): 310 to 434 s each on 16 vCPUs (AMD EPYC).", "LDA relaxation in VASP (24 atoms): 403 s on 16 vCPUs (AMD EPYC).", "LDA forces on displaced atoms in VASP, 4 runs (24 atoms): 137 to 610 s each on 16 vCPUs (AMD EPYC, Intel Xeon).", "LDA permittivity and Born charges by perturbation theory in VASP (24 atoms): 1,233 s on 16 vCPUs (AMD EPYC).", "LDA relaxation under constant forces in VASP, 2 runs (24 atoms): 161 to 228 s each on 16 vCPUs (AMD EPYC, Intel Xeon).", "LDA levels on a fine mesh in VASP (24 atoms): 339 s on 16 vCPUs (AMD EPYC).", "HSE06 single point in VASP (24 atoms): 1,218 s on 32 vCPUs (AMD EPYC).", "dielectric-dependent hybrid single point in VASP (24 atoms): 912 s on 32 vCPUs (Intel Xeon)."]}